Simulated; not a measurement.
{"material": "amorphous Al₅₆Ca₂₅Ge₁₉ oxide", "family": "silicate glasses and oxynitrides", "design": {"base": "Al", "second": "Ge", "second_percent": 19, "third": "Ca", "third_percent": 25, "fourth": null, "fourth_percent": 0, "nitrogen": 0}, "nominal_atomic_percent": {"Al": 22.67, "Ca": 10.12, "Ge": 7.69, "O": 59.51}, "method": "One cell of this glass, which learned potentials quenched from the melt and DFT then relaxed. One cell's values scatter about the glass's. Springs kept the hot anions from pairing. So fast a quench leaves more disorder than a real glass has, and the composition may really crystallise or unmix. VASP then calculated the cells in r²SCAN+rVV10 at one k-point, without spin. A cell counts as relaxed if no force is over 0.15 eV/Å. A learned potential proposes how the ions follow a strain or a field, and directions in which it slides are pinned. That can leave one cell's modulus a fifth too high. The moduli are Voigt's averages, an upper bound. Neighbours are counted within 1.32 times the cation's usual distance to its three nearest anions, and their means are over the cations. The mean bond length averages each kind of bond's median. The formation energy is from the elements' crystals and molecules, whose runs had their own cutoff and k-meshes, with no correction. The electrons' responses are plain r²SCAN's. The spectrum is of independent electrons on a finer mesh, with the empty bands raised by HSE06's shift. Tauc's line is fitted where α is 30,000 to 200,000 per cm, and no gap is given where it ends well below the cells' lowest transitions. The index is at 633 nm, from ε∞ in a finite field, with that spectrum's dispersion.", "check_against_measurements": {"summary": "Against measurements on dense films and bulk glasses of oxides and oxynitrides, this method's mean error, and its root-mean-square error in a change, were: density 1% low and 5% (45 cases); Young's modulus 18% low and 21% (29 cases); index 1% high and 3% (34 cases); dielectric constant κ 3% low and 37% (76 cases); Tauc gap 13% low and 23% (31 cases, and 1 with no value). Over amorphous materials of all sorts, they were 1% high and 2% for 50 bond lengths, and 1% high and 13% for 53 coordination numbers. No formation energy or thermal conductivity was compared.", "properties": {"density": {"bar": "met", "least_change_taken_as_resolved": "12%"}, "Young's modulus": {"bar": "missed, with an error in a change of 21% (23% among films), against a bar of 11% and 64% for predicting no change", "least_change_taken_as_resolved": "26%"}, "refractive index": {"bar": "missed, with an error in a change of 4.1% among films, against a bar of 3.5% and 19% for predicting no change", "least_change_taken_as_resolved": "7%"}, "dielectric constant κ": {"bar": "missed, with an error in a change of 37% (45% among films), against a bar of 15% and 90% for predicting no change", "least_change_taken_as_resolved": "57%"}, "Tauc gap": {"bar": "missed, with an error in a change of 23%, against a bar of 9% and 39% for predicting no change", "least_change_taken_as_resolved": "26%"}, "mean bond length": {"bar": "missed, with an error in a change of 2.7% among films, against a bar of 2% and 22% for predicting no change", "least_change_taken_as_resolved": "4%"}, "mean coordination number": {"bar": "missed, with an error in a change of 13% (15% among films), against a bar of 10% and 69% for predicting no change", "least_change_taken_as_resolved": "17%"}}}, "atoms_in_the_cell": {"Al": 22, "Ca": 10, "Ge": 7, "O": 57}, "density_g_per_cm3": 3.288, "youngs_modulus_gpa": 81.985, "mean_coordination": 4.821, "mean_bond_length_angstrom": 2.003, "formation_energy_ev_per_atom": -2.956, "bulk_modulus_gpa": 47.352, "shear_modulus_gpa": 33.838, "failures": [], "structure_from_the_learned_potential": {"cubic_cell_side_angstrom": 10.75, "positions_angstrom": {"Al": [[8.798, 0.01, 6.069], [5.753, 0.831, 6.769], [2.894, 8.464, 7.916], [5.287, 2.452, 9.468], [1.556, 7.312, 10.349], [8.027, 10.606, 3.448], [2.022, 0.924, 2.026], [4.41, 1.533, 1.791], [8.054, 1.026, 8.531], [4.705, 7.907, 0.692], [4.604, 10.553, 9.806], [4.616, 3.654, 6.745], [5.433, 4.84, 1.354], [1.538, 10.271, 9.93], [6.111, 9.067, 5.546], [0.798, 9.591, 5.711], [7.534, 3.503, 10.463], [0.118, 1.427, 4.319], [7.146, 6.359, 9.95], [1.442, 3.634, 6.201], [0.451, 4.447, 3.394], [5.816, 6.961, 3.46]], "Ca": [[9.65, 8.899, 8.853], [9.771, 1.044, 0.719], [8.959, 7.372, 5.595], [3.306, 9.195, 4.122], [2.74, 0.801, 7.013], [3.808, 3.823, 3.824], [9.905, 5.53, 0.738], [0.149, 8.628, 2.238], [1.643, 3.371, 0.239], [4.192, 5.565, 9.447]], "Ge": [[5.638, 6.632, 7.03], [7.126, 2.58, 2.579], [2.751, 6.147, 2.043], [10.739, 1.711, 8.377], [7.922, 8.279, 1.39], [8.138, 5.082, 3.455], [0.435, 6.144, 8.046]], "O": [[1.261, 2.557, 7.56], [3.077, 9.904, 9.091], [4.95, 10.341, 5.868], [3.537, 0.089, 2.456], [1.081, 5.246, 6.733], [9.912, 9.429, 6.448], [7.662, 9.598, 4.838], [5.771, 3.816, 10.635], [2.059, 5.278, 3.438], [0.154, 3.85, 1.799], [5.691, 6.393, 0.301], [5.346, 9.318, 10.676], [6.291, 5.964, 8.499], [5.627, 2.398, 6.146], [7.106, 2.354, 9.148], [7.899, 3.374, 3.938], [9.632, 6.795, 7.719], [3.288, 7.458, 10.345], [2.865, 2.467, 2.083], [9.352, 1.452, 7.307], [9.803, 5.421, 3.917], [7.3, 6.361, 4.285], [2.359, 9.3, 6.491], [8.035, 2.453, 1.067], [6.335, 8.096, 2.136], [0.576, 3.154, 4.66], [9.129, 7.227, 2.056], [3.111, 3.299, 5.869], [5.4, 2.966, 2.319], [8.824, 0.039, 9.68], [4.155, 7.327, 7.663], [4.946, 5.545, 2.935], [6.751, 0.909, 2.961], [0.948, 8.733, 4.222], [5.098, 7.986, 4.639], [5.134, 5.228, 6.133], [1.576, 0.797, 0.331], [0.821, 5.649, 9.732], [9.199, 0.788, 4.491], [3.465, 4.944, 0.917], [6.817, 7.877, 6.66], [4.248, 3.475, 8.464], [10.391, 2.556, 9.837], [8.676, 9.837, 1.979], [0.452, 0.785, 2.723], [3.647, 7.681, 2.205], [0.717, 0.107, 8.505], [5.038, 0.841, 8.411], [8.027, 7.853, 10.41], [1.4, 7.654, 8.44], [0.67, 8.895, 10.608], [4.633, 1.327, 0.039], [8.266, 5.017, 10.099], [1.225, 6.738, 1.304], [7.339, 0.146, 7.132], [1.082, 0.572, 5.472], [7.334, 4.855, 1.888]]}}, "structure_relaxed_by_dft": {"cubic_cell_side_angstrom": 10.684, "positions_angstrom": {"Al": [[8.702, 0.029, 5.968], [5.692, 0.857, 6.716], [2.879, 8.43, 7.891], [5.259, 2.443, 9.43], [1.549, 7.276, 10.324], [7.855, 10.596, 3.355], [2.078, 0.891, 2.016], [4.531, 1.445, 1.881], [7.983, 0.977, 8.443], [4.704, 7.877, 0.713], [4.598, 10.499, 9.764], [4.57, 3.633, 6.721], [5.378, 4.782, 1.326], [1.53, 10.223, 9.874], [6.052, 9.041, 5.538], [0.758, 9.52, 5.713], [7.567, 3.447, 10.324], [0.093, 1.406, 4.251], [7.111, 6.3, 9.853], [1.425, 3.594, 6.166], [0.485, 4.42, 3.392], [5.757, 6.934, 3.46]], "Ca": [[9.579, 8.823, 8.769], [9.734, 0.996, 0.709], [8.963, 7.342, 5.521], [3.241, 9.094, 4.139], [2.712, 0.82, 6.945], [3.85, 3.798, 3.853], [9.862, 5.48, 0.761], [0.131, 8.583, 2.264], [1.692, 3.328, 0.261], [4.157, 5.556, 9.376]], "Ge": [[5.602, 6.601, 6.942], [7.101, 2.685, 2.508], [2.776, 6.102, 2.06], [10.63, 1.701, 8.326], [7.845, 8.243, 1.351], [8.119, 5.053, 3.491], [0.448, 6.1, 7.997]], "O": [[1.236, 2.565, 7.555], [3.069, 9.852, 9.054], [4.873, 10.318, 5.803], [3.562, 0.008, 2.453], [1.135, 5.227, 6.679], [9.793, 9.386, 6.401], [7.55, 9.582, 4.749], [5.804, 3.802, 10.539], [2.087, 5.229, 3.461], [0.182, 3.803, 1.808], [5.68, 6.349, 0.301], [5.377, 9.251, 10.587], [6.256, 5.892, 8.404], [5.619, 2.424, 6.09], [7.064, 2.321, 9.035], [7.895, 3.33, 3.954], [9.572, 6.733, 7.643], [3.281, 7.43, 10.306], [2.937, 2.406, 2.155], [9.263, 1.437, 7.216], [9.786, 5.417, 3.922], [7.239, 6.327, 4.289], [2.333, 9.254, 6.464], [8.025, 2.411, 1.023], [6.266, 8.067, 2.138], [0.554, 3.119, 4.639], [9.035, 7.188, 2.06], [3.083, 3.192, 5.85], [5.367, 3.038, 2.272], [8.776, 0.021, 9.597], [4.136, 7.303, 7.624], [4.884, 5.543, 2.891], [6.557, 0.971, 2.838], [0.863, 8.578, 4.271], [5.041, 7.908, 4.685], [5.026, 5.202, 6.062], [1.614, 0.847, 0.308], [0.829, 5.615, 9.691], [9.083, 0.813, 4.379], [3.452, 4.897, 0.889], [6.795, 7.863, 6.637], [4.199, 3.459, 8.433], [10.228, 2.554, 9.777], [8.564, 9.817, 1.924], [0.493, 0.693, 2.695], [3.632, 7.665, 2.219], [0.7, 0.101, 8.445], [4.981, 0.856, 8.355], [7.985, 7.8, 10.309], [1.375, 7.634, 8.411], [0.663, 8.863, 10.586], [4.665, 1.314, 0.086], [8.26, 4.991, 10.02], [1.225, 6.691, 1.338], [7.253, 0.116, 7.049], [1.024, 0.56, 5.436], [7.309, 4.748, 1.925]]}}, "run_times": ["melt and quench on the learned potential PET-MAD-S 1.6 (with VASP's single points, to correct its pressure), 6 runs (96 to 104 atoms): 5,632 to 10,780 s each on 4 vCPUs (AMD EPYC).", "r²SCAN+rVV10 relaxation in VASP, 6 runs (96 to 104 atoms): 304 to 1,564 s each on 16 vCPUs (AMD EPYC, Intel Xeon).", "r²SCAN response to a field in VASP, 4 runs (96 to 104 atoms): 611 to 1,290 s each on 16 vCPUs (Intel Xeon).", "r²SCAN+rVV10 force constants in VASP, 4 runs (96 to 104 atoms): 527 to 1,431 s each on 16 vCPUs (AMD EPYC, Intel Xeon).", "r²SCAN+rVV10 elastic constants in VASP, 6 runs (96 to 104 atoms): 1,141 to 2,196 s each on 16 vCPUs (AMD EPYC, Intel Xeon).", "HSE06 levels in VASP, 4 runs (96 to 104 atoms): 120 to 244 s each on 16 vCPUs (AMD EPYC, Intel Xeon).", "r²SCAN optical spectrum in VASP, 4 runs (96 to 104 atoms): 581 to 606 s each on 16 vCPUs (AMD EPYC, Intel Xeon)."]}